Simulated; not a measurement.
{"formula": "BaV2O5(SeO3)", "space_group": "Pnma", "property": "relaxed structure and ground state", "method": {"name": "SCAN", "program": "VASP 6.6.1", "in_general": "The crystal is relaxed with density functional theory in VASP, a plane-wave PAW code, using SCAN, a meta-GGA functional, with spin. DFT starts from a learned potential's guess (PET-MAD or PET-OMat) where that lies near the starting structure, and from the starting structure too where the guess goes far. A few collinear magnetic orders are tried wherever a moment survives, and the relaxation keeps the starting symmetry unless such an order lowers it. All this is at 0 K, for perfectly ordered crystals, without zero-point energy, spin–orbit coupling, a Hubbard U or long-range dispersion forces. VASP gives the energies, forces and stresses, and our own optimiser moves the atoms and the cell, with the stress corrected for the finite cutoff."}, "structure": {"cell": {"a": 14.01, "b": 5.357, "c": 8.979}, "sites": [["Ba", "4c", 0.0785, 0.25, 0.1983], ["V", "4c", 0.2869, 0.25, 0.4398], ["V", "4c", 0.3395, 0.25, 0.0305], ["Se", "4c", 0.1018, 0.25, 0.7785], ["O", "4c", 0.2759, 0.25, 0.1878], ["O", "4c", 0.3042, 0.25, 0.6143], ["O", "4c", 0.4517, 0.25, 0.0781], ["O", "4c", 0.4844, 0.25, 0.7379], ["O", "8d", 0.1118, 0.0036, 0.9058], ["O", "8d", 0.193, 0.0134, 0.4218]], "relaxed_in": "SCAN", "starting_structure": "a measured one from the Crystallography Open Database", "before_relaxation": {"space_group": "Pnma", "cell": {"a": 13.929, "b": 5.379, "c": 8.985}, "sites": [["Ba", "4c", 0.0768, 0.25, 0.1924], ["V", "4c", 0.2851, 0.25, 0.4332], ["V", "4c", 0.3419, 0.25, 0.0232], ["Se", "4c", 0.1009, 0.25, 0.779], ["O", "4c", 0.2772, 0.25, 0.18], ["O", "4c", 0.3011, 0.25, 0.6082], ["O", "4c", 0.4542, 0.25, 0.073], ["O", "4c", 0.4826, 0.25, 0.74], ["O", "8d", 0.1099, 0.0047, 0.9034], ["O", "8d", 0.1913, 0.0127, 0.4135]]}}, "values": {"volume_Å3_per_atom": 14.04, "density_g_per_cm3": 4.4, "formation_energy_eV_per_atom": -2.366, "band_gap_eV": 2.15, "least_direct_gap_eV": 2.23, "magnetic_order": "none"}, "measured": ["Measured at an unlisted temperature: a = 13.929 Å, b = 5.379 Å and c = 8.985 Å (Yeon et al., Inorganic Chemistry, 2011; COD 4327889). The relaxed volume is 0.1% larger. In the measured cell, the relaxed fractional coordinates put every atom within 0.08 Å of its measured place."], "notes_on_the_results": {"notes": ["Relaxed BaV₂O₅(SeO₃): space group Pnma, 48 atoms in the primitive cell, 14.04 Å³ per atom, 4.40 g/cm³", "Neighbours: Ba has 12 O at 2.68 to 3.23 Å. V1 has 6 O (1 at 1.59, 4 at 1.83 to 1.99 and 1 at 2.27 Å) [VO₆ octahedron, uneven bonds, angles 82 to 101°]. V2 has 4 O (1 at 1.63, 1 at 1.67 and 2 at 1.78 Å) [VO₄ tetrahedron, angles 105 to 113°]. Se has 3 O (1 at 1.65 and 2 at 1.75 Å) [SeO₃ trigonal pyramid]. O1 has 2 V at 1.67 and 2.27 Å (144° apart) and 1 Ba at 2.77 Å. O2 has 1 V at 1.59 Å and 2 Ba at 3.23 Å. O3 has 1 V at 1.63 Å and 1 Ba at 2.68 Å. O4 has 1 Se at 1.65 Å and 2 Ba at 2.84 Å. O5 has 1 Se at 1.75 Å, 1 V at 1.99 Å (Se–O–V 132°) and 2 Ba at 2.98 and 3.14 Å. O6 has 2 V at 1.78 and 1.83 Å (133° apart) and 1 Ba at 2.87 Å. The shortest V–V distance is 3.31 Å and Ba–V 3.64 Å.", "DFT ends in this structure both from the starting structure and from a learned potential's guess.", "Formation energy: −2.366 eV per atom, from bcc Ba (space group Im-3m), bcc V (space group Im-3m, ferromagnetic in SCAN, unlike the real metal), trigonal Se (space group P3_121) and O₂ molecules.", "Magnetism: no moments survive from a start with parallel spins.", "Band gap (SCAN): 2.15 eV, indirect, from the zone-boundary point k = (0, 0.5, 0.5) to Γ. The least direct gap is 2.23 eV, at Γ. Here k is in the reciprocal axes of the conventional cell."]}, "run_times": {"this_calculation": ["The learned potential PET-OMat, first guess at the structure, which DFT may not use (48 atoms): 17 s on 4 vCPUs (AMD EPYC).", "VASP, SCAN single point, 3 runs (48 atoms): from 22 min (36 k-points) to 82 min (8 k-points, spin-polarised, light settings) on 16 vCPUs (AMD EPYC), summing to 2.1 h.", "The learned potential PET-OMat, finite-difference Hessian to precondition DFT's relaxation, 2 runs (48 atoms): 12 s each on 4 vCPUs (Intel Xeon).", "VASP, SCAN relaxation, 2 runs (48 atoms): 52 min (6 k-points, 6 steps) and 54 min (8 k-points, 7 steps) on 16 vCPUs (AMD EPYC).", "VASP, SCAN single point with band energies (48 atoms, 16 k-points, bands at 57 k-points): 79 min on 16 vCPUs (AMD EPYC).", "Together these used 84 vCPU-hours."]}}